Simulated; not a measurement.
{"material": "amorphous B₀.₆Nb₀.₄O₁.₉ on 4H-SiC", "family": "amorphous insulators on GaN and silicon carbide", "design": {"channel": "4H-SiC", "host": "B", "guest": "Nb", "share": 0.4, "nitrogen": 0}, "what": "one periodic stack of amorphous B₀.₆Nb₀.₄O₁.₉ and 4H-SiC(0001), with two interfaces", "formula": "Nb15B23C120H24O84Si120", "method": "Quenched from the melt with the learned potential PET-MAD, and partly relaxed in r²SCAN with the channel's inner planes held. The barriers use this stack's line-up, HSE06 edges for the channel, and dielectric-dependent PBE0 edges for the vibrating glass. The channel is two mirrored halves, whose backs are capped with hydrogen and face each other across a gap.", "check_against_measurements": {"summary": "Barriers for holes were compared with 18 photoemission values from three groups, mostly of simple oxides on GaN. A change of insulator within one group's values was 0.63 eV off, against 1.03 eV for predicting no change, but among the metal oxides alone it was hardly better than predicting no change. Barriers for electrons failed the same check (1.6 eV off, no better than no change), and oxynitrides, the interface's own dipole and the other properties are unchecked.", "properties": {"barrier for holes": {"bar": "missed, with an error in a change of 0.63 eV, where 0.5 was allowed and predicting no change gives 1.03", "least_change_taken_as_resolved": "0.65 eV"}}, "failed": {"barrier for electrons": "an error in a change of 1.63 eV, against a bar of 0.50 and 1.60 for predicting no change"}}, "known_limit": "Against 12 measured cases on GaN and SiC, ten of this method's conduction edges were within about 0.8 eV, as often high as low. MgO's was about 3 eV too low, and that of an oxide of Al and Ti 1.5 eV too high. So a change in the barrier for electrons between insulators was no better than predicting none.", "caveats": ["By our own rule, a cell is partly crystallised if its cations' strongest Bragg peak is over half a perfect crystal's. Glassy ones have 0.15 to 0.4 of it, and some lie between.", "The hybrid's gaps of these glasses can miss those of real films by about 2 eV either way. Silica's is 9.9 eV against a measured 8.9 (Afanas'ev and Stesmans, 2000), and MgO's barriers on GaN are 2.3 eV for holes and 0.1 for electrons, against a measured 1.2 and 2.8 (Supardan and colleagues, 2019)."], "quench_ps": 13.8, "partly_crystallised": false, "strongest_bragg_peak_of_the_cations": 0.178, "barriers_ev": {"electrons": 0.409, "holes": 2.705}, "r2scan_gap_at_one_k_point_ev": 1.88, "largest_force_left_ev_angstrom": 0.07, "structure_from_learned_potential": {"lattice_angstrom": [[9.228, 5.328, 0.0], [-9.228, 5.328, 0.0], [0.0, 0.0, 49.374]], "sites_fractional": [["Si", 0.0007, 0.502, 0.5563], ["Si", 0.1566, 0.8345, 0.5573], ["Si", 0.9993, 0.9972, 0.5556], ["Si", 0.1667, 0.3341, 0.5547], ["Si", 0.3345, 0.6706, 0.5543], ["Si", 0.3338, 0.1706, 0.5562], ["Si", 0.5, 0.5011, 0.5538], ["Si", 0.6626, 0.8341, 0.5547], ["Si", 0.4973, 0.997, 0.5543], ["Si", 0.667, 0.3319, 0.5543], ["Si", 0.8361, 0.6744, 0.5554], ["Si", 0.8292, 0.1686, 0.5544], ["C", 0.1654, 0.6697, 0.5438], ["C", 0.3299, 0.0003, 0.5444], ["C", 0.1657, 0.1668, 0.5427], ["C", 0.3323, 0.5019, 0.542], ["C", 0.4988, 0.834, 0.5403], ["C", 0.5011, 0.3339, 0.5422], ["C", 0.6665, 0.6688, 0.5427], ["C", 0.8325, 0.0016, 0.5435], ["C", 0.6628, 0.1647, 0.5413], ["C", 0.8337, 0.5026, 0.5434], ["C", 0.9989, 0.8349, 0.5407], ["C", 0.9993, 0.3346, 0.5428], ["Si", 0.1661, 0.6676, 0.5048], ["Si", 0.332, 0.9997, 0.5049], ["Si", 0.1664, 0.1662, 0.5044], ["Si", 0.3331, 0.5005, 0.5039], ["Si", 0.4999, 0.8334, 0.5033], ["Si", 0.5001, 0.333, 0.504], ["Si", 0.6669, 0.6673, 0.5042], ["Si", 0.8332, 0.0001, 0.5045], ["Si", 0.6656, 0.1658, 0.5036], ["Si", 0.8338, 0.5009, 0.5046], ["Si", 0.0002, 0.8336, 0.5037], ["Si", 0.0, 0.3338, 0.5043], ["C", 0.1667, 0.5, 0.4914], ["C", 0.3333, 0.8333, 0.4914], ["C", 0.1667, 1.0, 0.4914], ["C", 0.3333, 0.3333, 0.4914], ["C", 0.5, 0.6667, 0.4914], ["C", 0.5, 0.1667, 0.4914], ["C", 0.6667, 0.5, 0.4914], ["C", 0.8333, 0.8333, 0.4914], ["C", 0.6667, 1.0, 0.4914], ["C", 0.8333, 0.3333, 0.4914], ["C", 0.0, 0.6667, 0.4914], ["C", 0.0, 0.1667, 0.4914], ["Si", 0.1667, 0.5, 0.453], ["Si", 0.3333, 0.8333, 0.453], ["Si", 0.1667, 1.0, 0.453], ["Si", 0.3333, 0.3333, 0.453], ["Si", 0.5, 0.6667, 0.453], ["Si", 0.5, 0.1667, 0.453], ["Si", 0.6667, 0.5, 0.453], ["Si", 0.8333, 0.8333, 0.453], ["Si", 0.6667, 1.0, 0.453], ["Si", 0.8333, 0.3333, 0.453], ["Si", 0.0, 0.6667, 0.453], ["Si", 0.0, 0.1667, 0.453], ["C", 0.1667, 0.6667, 0.4403], ["C", 0.3333, 0.0, 0.4403], ["C", 0.1667, 0.1667, 0.4403], ["C", 0.3333, 0.5, 0.4403], ["C", 0.5, 0.8333, 0.4403], ["C", 0.5, 0.3333, 0.4403], ["C", 0.6667, 0.6667, 0.4403], ["C", 0.8333, 0.0, 0.4403], ["C", 0.6667, 0.1667, 0.4403], ["C", 0.8333, 0.5, 0.4403], ["C", 0.0, 0.8333, 0.4403], ["C", 0.0, 0.3333, 0.4403], ["Si", 0.1667, 0.6667, 0.402], ["Si", 0.3333, 0.0, 0.402], ["Si", 0.1667, 0.1667, 0.402], ["Si", 0.3333, 0.5, 0.402], ["Si", 0.5, 0.8333, 0.402], ["Si", 0.5, 0.3333, 0.402], ["Si", 0.6667, 0.6667, 0.402], ["Si", 0.8333, 0.0, 0.402], ["Si", 0.6667, 0.1667, 0.402], ["Si", 0.8333, 0.5, 0.402], ["Si", 0.0, 0.8333, 0.402], ["Si", 0.0, 0.3333, 0.402], ["C", 1.0, 0.5, 0.3894], ["C", 0.1667, 0.8333, 0.3894], ["C", 0.0, 0.0, 0.3894], ["C", 0.1667, 0.3333, 0.3894], ["C", 0.3333, 0.6667, 0.3894], ["C", 0.3333, 0.1667, 0.3894], ["C", 0.5, 0.5, 0.3894], ["C", 0.6667, 0.8333, 0.3894], ["C", 0.5, 1.0, 0.3894], ["C", 0.6667, 0.3333, 0.3894], ["C", 0.8333, 0.6667, 0.3894], ["C", 0.8333, 0.1667, 0.3894], ["Si", 1.0, 0.5, 0.3511], ["Si", 0.1667, 0.8333, 0.3511], ["Si", 0.0, 0.0, 0.3511], ["Si", 0.1667, 0.3333, 0.3511], ["Si", 0.3333, 0.6667, 0.3511], ["Si", 0.3333, 0.1667, 0.3511], ["Si", 0.5, 0.5, 0.3511], ["Si", 0.6667, 0.8333, 0.3511], ["Si", 0.5, 1.0, 0.3511], ["Si", 0.6667, 0.3333, 0.3511], ["Si", 0.8333, 0.6667, 0.3511], ["Si", 0.8333, 0.1667, 0.3511], ["C", 0.1667, 0.6667, 0.3383], ["C", 0.3333, 0.0, 0.3383], ["C", 0.1667, 0.1667, 0.3383], ["C", 0.3333, 0.5, 0.3383], ["C", 0.5, 0.8333, 0.3383], ["C", 0.5, 0.3333, 0.3383], ["C", 0.6667, 0.6667, 0.3383], ["C", 0.8333, 0.0, 0.3383], ["C", 0.6667, 0.1667, 0.3383], ["C", 0.8333, 0.5, 0.3383], ["C", 0.0, 0.8333, 0.3383], ["C", 0.0, 0.3333, 0.3383], ["H", 0.1667, 0.6667, 0.3166], ["H", 0.3333, 0.0, 0.3166], ["H", 0.1667, 0.1667, 0.3166], ["H", 0.3333, 0.5, 0.3166], ["H", 0.5, 0.8333, 0.3166], ["H", 0.5, 0.3333, 0.3166], ["H", 0.6667, 0.6667, 0.3166], ["H", 0.8333, 0.0, 0.3166], ["H", 0.6667, 0.1667, 0.3166], ["H", 0.8333, 0.5, 0.3166], ["H", 0.0, 0.8333, 0.3166], ["H", 0.0, 0.3333, 0.3166], ["Si", 0.9999, 0.5012, 0.0014], ["Si", 0.1692, 0.8437, 0.9994], ["Si", 0.998, 0.0012, 0.0016], ["Si", 0.1637, 0.3318, 0.9998], ["Si", 0.3335, 0.6714, 0.0008], ["Si", 0.3344, 0.1688, 0.0011], ["Si", 0.5022, 0.5035, 0.9981], ["Si", 0.6621, 0.8351, 1.0], ["Si", 0.4996, 0.002, 0.0019], ["Si", 0.6683, 0.3341, 0.0008], ["Si", 0.8361, 0.6657, 0.9993], ["Si", 0.831, 0.1679, 0.9993], ["C", 0.1661, 0.6717, 0.0122], ["C", 0.3345, 0.0033, 0.0138], ["C", 0.1666, 0.168, 0.0133], ["C", 0.3332, 0.5007, 0.0112], ["C", 0.499, 0.8351, 0.0141], ["C", 0.5017, 0.3378, 0.0121], ["C", 0.6682, 0.669, 0.0113], ["C", 0.8303, 0.0011, 0.0126], ["C", 0.667, 0.1679, 0.0134], ["C", 0.8333, 0.5008, 0.0135], ["C", 0.9989, 0.8341, 0.0125], ["C", 0.999, 0.3334, 0.0127], ["Si", 0.1667, 0.6681, 0.0508], ["Si", 0.3333, 0.0002, 0.0515], ["Si", 0.1668, 0.167, 0.0512], ["Si", 0.3335, 0.4999, 0.0504], ["Si", 0.5, 0.8337, 0.0515], ["Si", 0.5004, 0.3346, 0.0507], ["Si", 0.6669, 0.6669, 0.0504], ["Si", 0.8323, 0.0002, 0.0509], ["Si", 0.6671, 0.1669, 0.0513], ["Si", 0.8332, 0.5002, 0.0513], ["Si", 0.9997, 0.833, 0.0509], ["Si", 0.9996, 0.3329, 0.051], ["C", 0.1667, 0.5, 0.0636], ["C", 0.3333, 0.8333, 0.0636], ["C", 0.1667, 1.0, 0.0636], ["C", 0.3333, 0.3333, 0.0636], ["C", 0.5, 0.6667, 0.0636], ["C", 0.5, 0.1667, 0.0636], ["C", 0.6667, 0.5, 0.0636], ["C", 0.8333, 0.8333, 0.0636], ["C", 0.6667, 1.0, 0.0636], ["C", 0.8333, 0.3333, 0.0636], ["C", 0.0, 0.6667, 0.0636], ["C", 0.0, 0.1667, 0.0636], ["Si", 0.1667, 0.5, 0.102], ["Si", 0.3333, 0.8333, 0.102], ["Si", 0.1667, 1.0, 0.102], ["Si", 0.3333, 0.3333, 0.102], ["Si", 0.5, 0.6667, 0.102], ["Si", 0.5, 0.1667, 0.102], ["Si", 0.6667, 0.5, 0.102], ["Si", 0.8333, 0.8333, 0.102], ["Si", 0.6667, 1.0, 0.102], ["Si", 0.8333, 0.3333, 0.102], ["Si", 0.0, 0.6667, 0.102], ["Si", 0.0, 0.1667, 0.102], ["C", 0.1667, 0.6667, 0.1148], ["C", 0.3333, 0.0, 0.1148], ["C", 0.1667, 0.1667, 0.1148], ["C", 0.3333, 0.5, 0.1148], ["C", 0.5, 0.8333, 0.1148], ["C", 0.5, 0.3333, 0.1148], ["C", 0.6667, 0.6667, 0.1148], ["C", 0.8333, 0.0, 0.1148], ["C", 0.6667, 0.1667, 0.1148], ["C", 0.8333, 0.5, 0.1148], ["C", 0.0, 0.8333, 0.1148], ["C", 0.0, 0.3333, 0.1148], ["Si", 0.1667, 0.6667, 0.153], ["Si", 0.3333, 0.0, 0.153], ["Si", 0.1667, 0.1667, 0.153], ["Si", 0.3333, 0.5, 0.153], ["Si", 0.5, 0.8333, 0.153], ["Si", 0.5, 0.3333, 0.153], ["Si", 0.6667, 0.6667, 0.153], ["Si", 0.8333, 0.0, 0.153], ["Si", 0.6667, 0.1667, 0.153], ["Si", 0.8333, 0.5, 0.153], ["Si", 0.0, 0.8333, 0.153], ["Si", 0.0, 0.3333, 0.153], ["C", 1.0, 0.5, 0.1656], ["C", 0.1667, 0.8333, 0.1656], ["C", 0.0, 0.0, 0.1656], ["C", 0.1667, 0.3333, 0.1656], ["C", 0.3333, 0.6667, 0.1656], ["C", 0.3333, 0.1667, 0.1656], ["C", 0.5, 0.5, 0.1656], ["C", 0.6667, 0.8333, 0.1656], ["C", 0.5, 1.0, 0.1656], ["C", 0.6667, 0.3333, 0.1656], ["C", 0.8333, 0.6667, 0.1656], ["C", 0.8333, 0.1667, 0.1656], ["Si", 1.0, 0.5, 0.204], ["Si", 0.1667, 0.8333, 0.204], ["Si", 0.0, 0.0, 0.204], ["Si", 0.1667, 0.3333, 0.204], ["Si", 0.3333, 0.6667, 0.204], ["Si", 0.3333, 0.1667, 0.204], ["Si", 0.5, 0.5, 0.204], ["Si", 0.6667, 0.8333, 0.204], ["Si", 0.5, 1.0, 0.204], ["Si", 0.6667, 0.3333, 0.204], ["Si", 0.8333, 0.6667, 0.204], ["Si", 0.8333, 0.1667, 0.204], ["C", 0.1667, 0.6667, 0.2168], ["C", 0.3333, 0.0, 0.2168], ["C", 0.1667, 0.1667, 0.2168], ["C", 0.3333, 0.5, 0.2168], ["C", 0.5, 0.8333, 0.2168], ["C", 0.5, 0.3333, 0.2168], ["C", 0.6667, 0.6667, 0.2168], ["C", 0.8333, 0.0, 0.2168], ["C", 0.6667, 0.1667, 0.2168], ["C", 0.8333, 0.5, 0.2168], ["C", 0.0, 0.8333, 0.2168], ["C", 0.0, 0.3333, 0.2168], ["H", 0.1667, 0.6667, 0.2384], ["H", 0.3333, 0.0, 0.2384], ["H", 0.1667, 0.1667, 0.2384], ["H", 0.3333, 0.5, 0.2384], ["H", 0.5, 0.8333, 0.2384], ["H", 0.5, 0.3333, 0.2384], ["H", 0.6667, 0.6667, 0.2384], ["H", 0.8333, 0.0, 0.2384], ["H", 0.6667, 0.1667, 0.2384], ["H", 0.8333, 0.5, 0.2384], ["H", 0.0, 0.8333, 0.2384], ["H", 0.0, 0.3333, 0.2384], ["O", 0.6777, 0.3142, 0.5874], ["O", 0.4823, 0.1082, 0.6484], ["O", 0.9254, 0.1988, 0.6479], ["B", 0.7485, 0.2527, 0.5997], ["O", 0.8753, 0.0163, 0.9207], ["O", 0.0554, 0.6713, 0.9222], ["Nb", 0.3399, 0.3533, 0.6096], ["B", 0.8339, 0.885, 0.9088], ["O", 0.4227, 0.5185, 0.6339], ["B", 0.497, 0.8327, 0.5897], ["O", 0.5465, 0.1016, 0.8443], ["O", 0.9949, 0.0136, 0.9687], ["B", 0.548, 0.4286, 0.7981], ["B", 0.3193, 0.598, 0.7347], ["O", 0.3467, 0.6926, 0.9683], ["O", 0.3234, 0.7286, 0.7339], ["O", 0.9234, 0.7431, 0.6826], ["B", 0.2007, 0.7809, 0.9096], ["Nb", 0.4751, 0.2137, 0.8429], ["Nb", 0.3513, 0.4222, 0.6679], ["O", 0.0757, 0.4391, 0.6304], ["O", 0.0538, 0.0469, 0.6877], ["O", 0.5524, 0.5942, 0.8578], ["B", 0.4488, 0.5427, 0.8771], ["O", 0.2089, 0.8898, 0.6876], ["B", 0.2763, 0.1128, 0.7363], ["O", 0.4224, 0.6949, 0.915], ["O", 0.3069, 0.1418, 0.8648], ["O", 0.3667, 0.7042, 0.5874], ["O", 0.3375, 0.1658, 0.9683], ["O", 0.9862, 0.2955, 0.7088], ["Nb", 0.2949, 0.0298, 0.939], ["O", 0.7614, 0.2653, 0.6272], ["B", 0.832, 0.5368, 0.647], ["O", 0.0732, 0.2997, 0.909], ["O", 0.6267, 0.8328, 0.5877], ["O", 0.4583, 0.4739, 0.9004], ["O", 0.1837, 0.4738, 0.734], ["O", 0.1437, 0.3094, 0.9667], ["O", 0.4362, 0.3787, 0.6956], ["O", 0.4004, 0.2404, 0.7401], ["O", 0.4991, 0.9646, 0.5876], ["O", 0.6753, 0.0569, 0.6539], ["O", 0.9951, 0.5016, 0.9683], ["O", 0.7456, 0.5965, 0.6411], ["Nb", 0.5947, 0.8136, 0.667], ["Nb", 0.1869, 0.7893, 0.7222], ["B", 0.3252, 0.6563, 0.893], ["O", 0.8561, 0.7087, 0.5876], ["O", 0.825, 0.3439, 0.9233], ["O", 0.2299, 0.0275, 0.6419], ["Nb", 0.6737, 0.1853, 0.9403], ["O", 0.9144, 0.8709, 0.8898], ["B", 0.0576, 0.3115, 0.6394], ["O", 0.748, 0.1263, 0.7188], ["O", 0.8242, 0.1675, 0.9658], ["O", 0.0036, 0.7153, 0.7359], ["O", 0.809, 0.465, 0.6712], ["O", 0.1792, 0.8827, 0.9672], ["O", 0.4497, 0.8644, 0.6554], ["O", 0.6261, 0.0071, 0.9242], ["B", 0.8548, 0.2696, 0.718], ["Nb", 0.5113, 0.4487, 0.7341], ["O", 0.8137, 0.1838, 0.5874], ["O", 0.5027, 0.0058, 0.9684], ["Nb", 0.4878, 0.8338, 0.9432], ["O", 0.0793, 0.8837, 0.8444], ["O", 0.1474, 0.1138, 0.7325], ["O", 0.8457, 0.65, 0.9662], ["O", 0.3349, 0.567, 0.8744], ["B", 0.8061, 0.7397, 0.6362], ["O", 0.8287, 0.3786, 0.7235], ["Nb", 0.0734, 0.9094, 0.667], ["O", 0.1189, 0.8328, 0.5896], ["Nb", 0.1111, 0.9831, 0.8728], ["O", 0.0073, 0.4987, 0.5891], ["O", 0.73, 0.8095, 0.643], ["O", 0.6097, 0.4058, 0.8559], ["O", 0.4394, 0.5831, 0.7359], ["O", 0.2332, 0.706, 0.8898], ["O", 0.9968, 0.9721, 0.5881], ["B", 0.124, 0.4075, 0.7102], ["O", 0.6989, 0.5439, 0.7219], ["O", 0.1747, 0.1141, 0.9253], ["O", 0.1874, 0.9067, 0.902], ["O", 0.6841, 0.9009, 0.6994], ["O", 0.3423, 0.196, 0.589], ["Nb", 0.5917, 0.5712, 0.9282], ["O", 0.6353, 0.8331, 0.9671], ["B", 0.7803, 0.019, 0.7144], ["Nb", 0.0384, 0.1525, 0.9412], ["O", 0.5541, 0.4644, 0.7717], ["O", 0.272, 0.9821, 0.7376], ["O", 0.6807, 0.3296, 0.9678], ["O", 0.403, 0.2772, 0.6425], ["O", 0.4812, 0.6343, 0.6792], ["O", 0.4706, 0.2875, 0.8071], ["O", 0.8997, 0.0229, 0.725], ["B", 0.6004, 0.516, 0.8435], ["O", 0.2063, 0.4339, 0.6872], ["O", 0.9426, 0.5643, 0.6299], ["O", 0.4865, 0.1554, 0.9268], ["O", 0.5133, 0.5125, 0.9642], ["O", 0.7177, 0.5117, 0.9215], ["B", 0.7921, 0.1782, 0.6428], ["O", 0.49, 0.4885, 0.5866], ["O", 0.1844, 0.3397, 0.5878], ["O", 0.077, 0.6111, 0.6991], ["O", 0.3204, 0.8557, 0.9296], ["O", 0.1753, 0.2905, 0.6415], ["O", 0.7063, 0.7651, 0.9184], ["B", 0.9879, 0.8379, 0.5977], ["Nb", 0.8819, 0.5597, 0.7056], ["B", 0.0651, 0.2322, 0.8873], ["O", 0.6186, 0.5403, 0.8163], ["B", 0.5255, 0.0114, 0.6517], ["O", 0.0582, 0.1526, 0.8679], ["Nb", 0.8983, 0.5382, 0.9402], ["B", 0.369, 0.1328, 0.644], ["O", 0.9554, 0.8302, 0.6293], ["B", 0.0068, 0.4996, 0.6168], ["B", 0.0332, 0.0598, 0.7154]]}, "structure_after_r2scan": {"lattice_angstrom": [[9.228, 5.328, 0.0], [-9.228, 5.328, 0.0], [0.0, 0.0, 49.374]], "sites_fractional": [["Si", 0.0024, 0.4997, 0.556], ["Si", 0.1582, 0.8318, 0.5568], ["Si", 0.0002, 0.995, 0.5556], ["Si", 0.1685, 0.3319, 0.5545], ["Si", 0.3351, 0.6685, 0.5543], ["Si", 0.3346, 0.1674, 0.5554], ["Si", 0.5007, 0.4987, 0.5537], ["Si", 0.6639, 0.8323, 0.5547], ["Si", 0.4985, 0.9958, 0.5542], ["Si", 0.6686, 0.3297, 0.5545], ["Si", 0.8366, 0.6717, 0.5553], ["Si", 0.8305, 0.1663, 0.5541], ["C", 0.1664, 0.6676, 0.5436], ["C", 0.3309, 0.998, 0.544], ["C", 0.1663, 0.1645, 0.5426], ["C", 0.3333, 0.5005, 0.5421], ["C", 0.4997, 0.8325, 0.5402], ["C", 0.5025, 0.332, 0.5422], ["C", 0.6671, 0.6668, 0.5428], ["C", 0.8337, 0.9997, 0.5436], ["C", 0.6638, 0.1631, 0.5413], ["C", 0.8347, 0.5005, 0.5436], ["C", 0.9995, 0.8329, 0.5406], ["C", 0.0007, 0.3327, 0.5428], ["Si", 0.1663, 0.6671, 0.5047], ["Si", 0.3323, 0.9993, 0.5047], ["Si", 0.1663, 0.1657, 0.5043], ["Si", 0.3332, 0.5003, 0.5039], ["Si", 0.5, 0.8332, 0.5032], ["Si", 0.5006, 0.3327, 0.504], ["Si", 0.667, 0.667, 0.5042], ["Si", 0.8334, 0.9997, 0.5045], ["Si", 0.6656, 0.1655, 0.5036], ["Si", 0.8339, 0.5005, 0.5046], ["Si", 0.0002, 0.8333, 0.5037], ["Si", 0.0003, 0.3333, 0.5043], ["C", 0.1667, 0.5, 0.4914], ["C", 0.3333, 0.8333, 0.4914], ["C", 0.1667, 1.0, 0.4914], ["C", 0.3333, 0.3333, 0.4914], ["C", 0.5, 0.6667, 0.4914], ["C", 0.5, 0.1667, 0.4914], ["C", 0.6667, 0.5, 0.4914], ["C", 0.8333, 0.8333, 0.4914], ["C", 0.6667, 1.0, 0.4914], ["C", 0.8333, 0.3333, 0.4914], ["C", 0.0, 0.6667, 0.4914], ["C", 0.0, 0.1667, 0.4914], ["Si", 0.1667, 0.5, 0.453], ["Si", 0.3333, 0.8333, 0.453], ["Si", 0.1667, 1.0, 0.453], ["Si", 0.3333, 0.3333, 0.453], ["Si", 0.5, 0.6667, 0.453], ["Si", 0.5, 0.1667, 0.453], ["Si", 0.6667, 0.5, 0.453], ["Si", 0.8333, 0.8333, 0.453], ["Si", 0.6667, 1.0, 0.453], ["Si", 0.8333, 0.3333, 0.453], ["Si", 0.0, 0.6667, 0.453], ["Si", 0.0, 0.1667, 0.453], ["C", 0.1667, 0.6667, 0.4403], ["C", 0.3333, 0.0, 0.4403], ["C", 0.1667, 0.1667, 0.4403], ["C", 0.3333, 0.5, 0.4403], ["C", 0.5, 0.8333, 0.4403], ["C", 0.5, 0.3333, 0.4403], ["C", 0.6667, 0.6667, 0.4403], ["C", 0.8333, 0.0, 0.4403], ["C", 0.6667, 0.1667, 0.4403], ["C", 0.8333, 0.5, 0.4403], ["C", 0.0, 0.8333, 0.4403], ["C", 0.0, 0.3333, 0.4403], ["Si", 0.1667, 0.6667, 0.402], ["Si", 0.3333, 0.0, 0.402], ["Si", 0.1667, 0.1667, 0.402], ["Si", 0.3333, 0.5, 0.402], ["Si", 0.5, 0.8333, 0.402], ["Si", 0.5, 0.3333, 0.402], ["Si", 0.6667, 0.6667, 0.402], ["Si", 0.8333, 0.0, 0.402], ["Si", 0.6667, 0.1667, 0.402], ["Si", 0.8333, 0.5, 0.402], ["Si", 0.0, 0.8333, 0.402], ["Si", 0.0, 0.3333, 0.402], ["C", 1.0, 0.5, 0.3894], ["C", 0.1667, 0.8333, 0.3894], ["C", 0.0, 0.0, 0.3894], ["C", 0.1667, 0.3333, 0.3894], ["C", 0.3333, 0.6667, 0.3894], ["C", 0.3333, 0.1667, 0.3894], ["C", 0.5, 0.5, 0.3894], ["C", 0.6667, 0.8333, 0.3894], ["C", 0.5, 1.0, 0.3894], ["C", 0.6667, 0.3333, 0.3894], ["C", 0.8333, 0.6667, 0.3894], ["C", 0.8333, 0.1667, 0.3894], ["Si", 1.0, 0.5, 0.3511], ["Si", 0.1667, 0.8333, 0.3511], ["Si", 0.0, 0.0, 0.3511], ["Si", 0.1667, 0.3333, 0.3511], ["Si", 0.3333, 0.6667, 0.3511], ["Si", 0.3333, 0.1667, 0.3511], ["Si", 0.5, 0.5, 0.3511], ["Si", 0.6667, 0.8333, 0.3511], ["Si", 0.5, 1.0, 0.3511], ["Si", 0.6667, 0.3333, 0.3511], ["Si", 0.8333, 0.6667, 0.3511], ["Si", 0.8333, 0.1667, 0.3511], ["C", 0.1667, 0.6667, 0.3383], ["C", 0.3333, 0.0, 0.3383], ["C", 0.1667, 0.1667, 0.3383], ["C", 0.3333, 0.5, 0.3383], ["C", 0.5, 0.8333, 0.3383], ["C", 0.5, 0.3333, 0.3383], ["C", 0.6667, 0.6667, 0.3383], ["C", 0.8333, 0.0, 0.3383], ["C", 0.6667, 0.1667, 0.3383], ["C", 0.8333, 0.5, 0.3383], ["C", 0.0, 0.8333, 0.3383], ["C", 0.0, 0.3333, 0.3383], ["H", 0.1667, 0.6667, 0.3166], ["H", 0.3333, 0.0, 0.3166], ["H", 0.1667, 0.1667, 0.3166], ["H", 0.3333, 0.5, 0.3166], ["H", 0.5, 0.8333, 0.3166], ["H", 0.5, 0.3333, 0.3166], ["H", 0.6667, 0.6667, 0.3166], ["H", 0.8333, 0.0, 0.3166], ["H", 0.6667, 0.1667, 0.3166], ["H", 0.8333, 0.5, 0.3166], ["H", 0.0, 0.8333, 0.3166], ["H", 0.0, 0.3333, 0.3166], ["Si", 0.9999, 0.4993, 0.0014], ["Si", 0.169, 0.8409, 0.9996], ["Si", 0.9987, 0.9997, 0.0013], ["Si", 0.1635, 0.3298, 0.9994], ["Si", 0.3334, 0.6695, 0.0007], ["Si", 0.3344, 0.1664, 0.0009], ["Si", 0.5022, 0.5018, 0.9979], ["Si", 0.6629, 0.8334, 0.0002], ["Si", 0.499, 1.0, 0.0017], ["Si", 0.6681, 0.3327, 0.0004], ["Si", 0.8367, 0.6645, 0.9993], ["Si", 0.83, 0.1661, 0.9996], ["C", 0.1662, 0.6696, 0.0122], ["C", 0.3344, 0.0014, 0.0138], ["C", 0.167, 0.1666, 0.013], ["C", 0.3329, 0.4989, 0.011], ["C", 0.4992, 0.8338, 0.014], ["C", 0.5014, 0.3361, 0.0118], ["C", 0.6684, 0.6672, 0.0112], ["C", 0.8311, 0.9999, 0.0125], ["C", 0.6659, 0.1664, 0.0133], ["C", 0.8332, 0.4991, 0.0134], ["C", 0.9991, 0.833, 0.0125], ["C", 0.9992, 0.3318, 0.0126], ["Si", 0.1666, 0.6677, 0.0508], ["Si", 0.3333, 0.9999, 0.0514], ["Si", 0.1668, 0.1668, 0.0511], ["Si", 0.3334, 0.4993, 0.0503], ["Si", 0.4999, 0.8335, 0.0515], ["Si", 0.5004, 0.3342, 0.0506], ["Si", 0.667, 0.6665, 0.0503], ["Si", 0.8325, 0.9999, 0.0509], ["Si", 0.6667, 0.1666, 0.0512], ["Si", 0.8331, 0.4998, 0.0512], ["Si", 0.9997, 0.8329, 0.0509], ["Si", 0.9996, 0.3326, 0.0509], ["C", 0.1667, 0.5, 0.0636], ["C", 0.3333, 0.8333, 0.0636], ["C", 0.1667, 1.0, 0.0636], ["C", 0.3333, 0.3333, 0.0636], ["C", 0.5, 0.6667, 0.0636], ["C", 0.5, 0.1667, 0.0636], ["C", 0.6667, 0.5, 0.0636], ["C", 0.8333, 0.8333, 0.0636], ["C", 0.6667, 1.0, 0.0636], ["C", 0.8333, 0.3333, 0.0636], ["C", 0.0, 0.6667, 0.0636], ["C", 0.0, 0.1667, 0.0636], ["Si", 0.1667, 0.5, 0.102], ["Si", 0.3333, 0.8333, 0.102], ["Si", 0.1667, 1.0, 0.102], ["Si", 0.3333, 0.3333, 0.102], ["Si", 0.5, 0.6667, 0.102], ["Si", 0.5, 0.1667, 0.102], ["Si", 0.6667, 0.5, 0.102], ["Si", 0.8333, 0.8333, 0.102], ["Si", 0.6667, 1.0, 0.102], ["Si", 0.8333, 0.3333, 0.102], ["Si", 0.0, 0.6667, 0.102], ["Si", 0.0, 0.1667, 0.102], ["C", 0.1667, 0.6667, 0.1148], ["C", 0.3333, 0.0, 0.1148], ["C", 0.1667, 0.1667, 0.1148], ["C", 0.3333, 0.5, 0.1148], ["C", 0.5, 0.8333, 0.1148], ["C", 0.5, 0.3333, 0.1148], ["C", 0.6667, 0.6667, 0.1148], ["C", 0.8333, 0.0, 0.1148], ["C", 0.6667, 0.1667, 0.1148], ["C", 0.8333, 0.5, 0.1148], ["C", 0.0, 0.8333, 0.1148], ["C", 0.0, 0.3333, 0.1148], ["Si", 0.1667, 0.6667, 0.153], ["Si", 0.3333, 0.0, 0.153], ["Si", 0.1667, 0.1667, 0.153], ["Si", 0.3333, 0.5, 0.153], ["Si", 0.5, 0.8333, 0.153], ["Si", 0.5, 0.3333, 0.153], ["Si", 0.6667, 0.6667, 0.153], ["Si", 0.8333, 0.0, 0.153], ["Si", 0.6667, 0.1667, 0.153], ["Si", 0.8333, 0.5, 0.153], ["Si", 0.0, 0.8333, 0.153], ["Si", 0.0, 0.3333, 0.153], ["C", 1.0, 0.5, 0.1656], ["C", 0.1667, 0.8333, 0.1656], ["C", 0.0, 0.0, 0.1656], ["C", 0.1667, 0.3333, 0.1656], ["C", 0.3333, 0.6667, 0.1656], ["C", 0.3333, 0.1667, 0.1656], ["C", 0.5, 0.5, 0.1656], ["C", 0.6667, 0.8333, 0.1656], ["C", 0.5, 1.0, 0.1656], ["C", 0.6667, 0.3333, 0.1656], ["C", 0.8333, 0.6667, 0.1656], ["C", 0.8333, 0.1667, 0.1656], ["Si", 1.0, 0.5, 0.204], ["Si", 0.1667, 0.8333, 0.204], ["Si", 0.0, 0.0, 0.204], ["Si", 0.1667, 0.3333, 0.204], ["Si", 0.3333, 0.6667, 0.204], ["Si", 0.3333, 0.1667, 0.204], ["Si", 0.5, 0.5, 0.204], ["Si", 0.6667, 0.8333, 0.204], ["Si", 0.5, 1.0, 0.204], ["Si", 0.6667, 0.3333, 0.204], ["Si", 0.8333, 0.6667, 0.204], ["Si", 0.8333, 0.1667, 0.204], ["C", 0.1667, 0.6667, 0.2168], ["C", 0.3333, 0.0, 0.2168], ["C", 0.1667, 0.1667, 0.2168], ["C", 0.3333, 0.5, 0.2168], ["C", 0.5, 0.8333, 0.2168], ["C", 0.5, 0.3333, 0.2168], ["C", 0.6667, 0.6667, 0.2168], ["C", 0.8333, 0.0, 0.2168], ["C", 0.6667, 0.1667, 0.2168], ["C", 0.8333, 0.5, 0.2168], ["C", 0.0, 0.8333, 0.2168], ["C", 0.0, 0.3333, 0.2168], ["H", 0.1667, 0.6667, 0.2384], ["H", 0.3333, 0.0, 0.2384], ["H", 0.1667, 0.1667, 0.2384], ["H", 0.3333, 0.5, 0.2384], ["H", 0.5, 0.8333, 0.2384], ["H", 0.5, 0.3333, 0.2384], ["H", 0.6667, 0.6667, 0.2384], ["H", 0.8333, 0.0, 0.2384], ["H", 0.6667, 0.1667, 0.2384], ["H", 0.8333, 0.5, 0.2384], ["H", 0.0, 0.8333, 0.2384], ["H", 0.0, 0.3333, 0.2384], ["O", 0.6801, 0.3098, 0.5876], ["O", 0.4908, 0.0964, 0.6523], ["O", 0.9336, 0.1888, 0.6451], ["B", 0.749, 0.2454, 0.5998], ["O", 0.8825, 0.0169, 0.9205], ["O", 0.056, 0.6636, 0.9222], ["Nb", 0.3433, 0.3423, 0.6089], ["B", 0.8379, 0.883, 0.9093], ["O", 0.434, 0.5052, 0.6347], ["B", 0.4981, 0.8315, 0.5895], ["O", 0.5675, 0.0785, 0.8507], ["O", 0.9973, 0.0098, 0.9682], ["B", 0.567, 0.3855, 0.7975], ["B", 0.3126, 0.5483, 0.7347], ["O", 0.3474, 0.6886, 0.9681], ["O", 0.3214, 0.681, 0.733], ["O", 0.9331, 0.722, 0.682], ["B", 0.2017, 0.7702, 0.9099], ["Nb", 0.4887, 0.1808, 0.844], ["Nb", 0.3615, 0.4062, 0.6676], ["O", 0.0857, 0.4316, 0.6293], ["O", 0.0715, 0.0242, 0.6893], ["O", 0.5393, 0.5585, 0.8537], ["B", 0.4514, 0.531, 0.8752], ["O", 0.2169, 0.8573, 0.6867], ["B", 0.3011, 0.077, 0.7356], ["O", 0.4251, 0.6835, 0.9159], ["O", 0.3053, 0.1052, 0.8605], ["O", 0.3677, 0.7028, 0.5873], ["O", 0.3377, 0.1604, 0.968], ["O", 0.9829, 0.2756, 0.7028], ["Nb", 0.2997, 0.0218, 0.9395], ["O", 0.7599, 0.2514, 0.6273], ["B", 0.8376, 0.5249, 0.6468], ["O", 0.0867, 0.2912, 0.9073], ["O", 0.6274, 0.8311, 0.5875], ["O", 0.4661, 0.4707, 0.8991], ["O", 0.1753, 0.427, 0.7323], ["O", 0.1457, 0.3064, 0.9661], ["O", 0.4352, 0.3518, 0.6961], ["O", 0.4291, 0.2019, 0.7374], ["O", 0.5001, 0.9632, 0.5875], ["O", 0.6897, 0.0523, 0.6563], ["O", 0.995, 0.4967, 0.9682], ["O", 0.7529, 0.5858, 0.6405], ["Nb", 0.6116, 0.8012, 0.6698], ["Nb", 0.1945, 0.7526, 0.721], ["B", 0.3313, 0.6483, 0.8935], ["O", 0.8575, 0.706, 0.5876], ["O", 0.8244, 0.3409, 0.9229], ["O", 0.2415, 0.0128, 0.6425], ["Nb", 0.6773, 0.1818, 0.9406], ["O", 0.9162, 0.8628, 0.8907], ["B", 0.0664, 0.303, 0.6379], ["O", 0.7642, 0.1033, 0.7218], ["O", 0.8174, 0.1641, 0.9662], ["O", 0.0124, 0.6888, 0.7346], ["O", 0.8087, 0.4476, 0.6704], ["O", 0.1794, 0.8763, 0.9671], ["O", 0.4671, 0.8567, 0.6608], ["O", 0.6277, 0.0022, 0.9243], ["B", 0.8594, 0.2465, 0.7166], ["Nb", 0.5178, 0.4111, 0.734], ["O", 0.8153, 0.1794, 0.587], ["O", 0.4997, 0.0008, 0.968], ["Nb", 0.4909, 0.829, 0.9435], ["O", 0.0618, 0.8461, 0.8453], ["O", 0.174, 0.0825, 0.7335], ["O", 0.8495, 0.6495, 0.9663], ["O", 0.3468, 0.5687, 0.8735], ["B", 0.8137, 0.7298, 0.6361], ["O", 0.831, 0.3542, 0.722], ["Nb", 0.0864, 0.889, 0.667], ["O", 0.1205, 0.8278, 0.5892], ["Nb", 0.1088, 0.9599, 0.872], ["O", 0.0118, 0.494, 0.5889], ["O", 0.7355, 0.7974, 0.6432], ["O", 0.6065, 0.3758, 0.8569], ["O", 0.4294, 0.5298, 0.7382], ["O", 0.2364, 0.6949, 0.8906], ["O", 0.0, 0.9688, 0.5882], ["B", 0.1221, 0.3803, 0.7069], ["O", 0.7029, 0.5203, 0.7209], ["O", 0.1808, 0.1049, 0.9247], ["O", 0.19, 0.896, 0.9019], ["O", 0.7195, 0.8857, 0.7011], ["O", 0.344, 0.1879, 0.5886], ["Nb", 0.5899, 0.5709, 0.928], ["O", 0.6381, 0.8308, 0.9672], ["B", 0.8075, 0.004, 0.7168], ["Nb", 0.05, 0.1488, 0.9407], ["O", 0.5673, 0.4188, 0.771], ["O", 0.2916, 0.944, 0.7367], ["O", 0.6808, 0.328, 0.9673], ["O", 0.4109, 0.2637, 0.6424], ["O", 0.4994, 0.6192, 0.6805], ["O", 0.5058, 0.2449, 0.8066], ["O", 0.9317, 0.0191, 0.7276], ["B", 0.5964, 0.4802, 0.8425], ["O", 0.2152, 0.4225, 0.6852], ["O", 0.9527, 0.556, 0.6306], ["O", 0.4882, 0.1492, 0.9267], ["O", 0.5132, 0.5097, 0.9639], ["O", 0.7196, 0.5148, 0.9218], ["B", 0.799, 0.1693, 0.6425], ["O", 0.4899, 0.4829, 0.5866], ["O", 0.1901, 0.3346, 0.5876], ["O", 0.0805, 0.5816, 0.6973], ["O", 0.3229, 0.8476, 0.9296], ["O", 0.1834, 0.2804, 0.6404], ["O", 0.7062, 0.7662, 0.9184], ["B", 0.9913, 0.8341, 0.5973], ["Nb", 0.8862, 0.538, 0.7048], ["B", 0.0759, 0.2197, 0.8859], ["O", 0.6254, 0.4999, 0.8154], ["B", 0.5392, 0.0034, 0.6559], ["O", 0.0691, 0.1386, 0.8669], ["Nb", 0.8973, 0.5346, 0.9407], ["B", 0.3794, 0.1211, 0.6455], ["O", 0.9622, 0.8219, 0.6295], ["B", 0.0155, 0.4927, 0.6164], ["B", 0.0584, 0.0389, 0.7171]]}, "definitions": "The barrier for holes is the channel's valence edge less the insulator's, and that for electrons is the insulator's conduction edge less the channel's. By our own rule, the glass's valence edge passes over one filled level for every 20 anions, which in oxides usually puts it 0.2 to 0.7 eV under the highest, and with nitrogen can put it further. Its conduction edge passes over up to as many empty levels that are spread over fewer than ten atoms.", "run_times": ["r²SCAN and HSE06 on the channel's crystal (8 atoms): 8 s on 16 vCPUs (Intel Xeon).", "melt, quench and vibrations of the glass with PET-MAD, 6 runs (116 atoms): 2,376 to 4,167 s each on 4 vCPUs (AMD EPYC).", "r²SCAN relaxation of the glass in the DFT code, 6 runs (116 atoms): 283 to 1,138 s each on 16 vCPUs (AMD EPYC, Intel Xeon).", "levels of the glass in the DFT code, once with HSE06 and twice with dielectric-dependent PBE0, 6 runs (116 atoms): 295 to 1,042 s each on 16 vCPUs (AMD EPYC, Intel Xeon).", "melt and quench of the insulator on the channel with PET-MAD, 10 runs (290 atoms): 1,034 to 2,126 s each on 16 vCPUs (AMD EPYC, Intel Xeon).", "r²SCAN relaxation of the stack in the DFT code, 10 runs (386 atoms): 298 to 836 s each on 16 vCPUs (AMD EPYC, Intel Xeon)."]}